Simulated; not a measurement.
{"material": "amorphous La₅₃Zr₄₀Te₇ oxide", "nominal_atomic_percent": {"La": 19.38, "O": 63.44, "Te": 2.56, "Zr": 14.63}, "how_its_cells_were_made": "The learned potential PET-MAD-S 1.6 cooled 6 melts of about 101 atoms (starting temperature 3700 to 4400 K) at 82 to 270 K/ps, with its pressure corrected to DFT's, to 45% of their starting temperature, and then to 300 K in a few ps. VASP, in r²SCAN+rVV10 without spin, then relaxed each glass's atoms and volume at 0 K. Springs kept the hot anions from pairing. So fast a quench leaves more disorder than a real glass has, and the composition may really crystallise or unmix.", "cell": "Number 6 of 6. One cell's values scatter about the glass's.", "atoms_in_the_cell": {"La": 20, "O": 64, "Te": 2, "Zr": 15}, "structure": {"method": "A learned potential's quench, last relaxed in r²SCAN+rVV10 by our DFT code.", "cubic_cell_side_angstrom": 11.553, "positions_angstrom": {"La": [[7.45, 6.95, 2.82], [9.04, 10.19, 6.56], [3.83, 7.07, 3.5], [0.06, 1.53, 8.17], [7.25, 6.96, 6.45], [10.64, 7.31, 4.68], [5.95, 10.2, 8.62], [6.73, 11.3, 3.96], [4.89, 6.19, 11.08], [5.24, 1.93, 10.94], [8.25, 4.19, 0.01], [3.6, 1.84, 7.52], [5.47, 3.81, 2.39], [10.87, 0.83, 4.14], [1.3, 9.71, 2.62], [1.57, 4.26, 5.38], [5.01, 9.55, 1.0], [6.02, 3.69, 5.43], [1.18, 9.89, 6.51], [1.83, 7.74, 11.17]], "O": [[4.49, 0.4, 9.16], [9.39, 8.75, 10.83], [9.96, 2.32, 2.17], [7.61, 4.66, 7.06], [9.69, 7.5, 2.58], [6.83, 1.97, 1.25], [9.42, 6.72, 8.6], [10.44, 4.93, 1.24], [0.09, 2.74, 10.26], [3.39, 9.32, 10.29], [9.97, 11.37, 0.61], [3.67, 0.1, 5.66], [9.87, 2.92, 4.88], [7.13, 2.92, 9.73], [6.19, 10.22, 6.09], [5.84, 5.66, 4.1], [3.49, 9.08, 7.26], [8.95, 5.43, 4.75], [2.53, 6.41, 6.01], [5.56, 1.81, 4.03], [6.8, 5.85, 9.65], [1.81, 3.29, 8.18], [2.96, 11.49, 2.88], [3.73, 3.18, 5.45], [5.09, 5.48, 7.15], [3.6, 2.4, 2.2], [1.17, 2.96, 0.99], [5.41, 6.92, 1.58], [2.39, 5.29, 11.38], [5.76, 4.27, 0.26], [10.9, 8.33, 6.9], [0.06, 4.88, 3.62], [7.56, 8.57, 8.15], [7.66, 0.05, 7.88], [11.45, 9.66, 4.41], [1.48, 1.96, 4.74], [0.3, 8.92, 9.26], [9.48, 2.59, 7.85], [0.57, 0.57, 2.0], [0.75, 6.84, 1.64], [5.76, 2.61, 7.38], [7.09, 10.58, 1.75], [11.1, 11.55, 6.44], [8.49, 8.21, 5.09], [8.8, 11.46, 4.64], [0.96, 11.54, 11.01], [3.86, 11.52, 0.31], [5.26, 9.25, 3.57], [9.16, 2.0, 11.09], [4.3, 3.91, 9.52], [11.33, 6.58, 10.48], [6.18, 8.45, 10.6], [2.72, 5.04, 3.06], [4.96, 7.65, 5.88], [10.06, 0.05, 9.29], [7.85, 4.54, 2.36], [2.59, 8.94, 4.57], [1.93, 0.06, 8.19], [3.04, 8.43, 1.54], [2.82, 1.91, 10.7], [0.1, 8.99, 0.57], [8.37, 6.58, 0.27], [11.16, 5.14, 6.56], [7.05, 0.19, 10.53]], "Te": [[3.78, 7.01, 7.26], [11.26, 7.13, 8.52]], "Zr": [[1.15, 4.91, 1.81], [11.01, 1.72, 0.48], [7.91, 7.62, 10.0], [2.39, 1.15, 1.24], [3.41, 1.48, 4.16], [10.8, 10.21, 10.68], [9.5, 4.14, 6.43], [9.72, 4.15, 3.13], [8.4, 1.36, 9.12], [1.93, 3.6, 10.22], [6.07, 4.23, 8.58], [4.36, 9.71, 5.39], [10.35, 7.17, 0.73], [8.0, 0.45, 0.69], [2.77, 11.16, 10.01]]}}, "density": {"method": "The volume that VASP's r²SCAN+rVV10 gave after the learned potential's quench.", "known_error": "It was 4% from the measured density (root mean square) in 45 oxide glasses and dense films.", "g_per_cm3": 5.84}, "thermal_conductivity": {"method": "Calculated by the harmonic theory of Allen and Feldman, in r²SCAN+rVV10 without spin, by our plane-wave PAW DFT code. That relaxed the cell's atoms again at its volume, to 0.003 eV/Å, and found its force constants by perturbation theory, at 500 eV and Γ. They were interpolated to 4×4×4 wavevectors, with the long-ranged forces of the Born charges. A mode's diffusivity sums its couplings to the others by the heat flux, and we gave that sum's delta function a Gaussian's standard deviation of 0.93 meV, which is four spacings of the lower half of the modes. The modes have Bose–Einstein statistics, and the structure is frozen at every temperature. Anharmonicity, the long free paths of sound waves, any electrons' heat and a film's interfaces are left out.", "known_error": "It usually reads low, and it failed its check on films. For about 55 bulk oxide glasses at room temperature, it gave a median 0.8 of the measured value, and 0.65 to 1.1 for eight in ten. About a quarter of those were measured as diffusivities, which we multiplied by our own heat capacities. For 19 oxide and nitride films the median was 0.8 too, but that range was 0.5 to 1.6, and it predicted the changes between one laboratory's films no better than assuming none. In–Zn and In–Ga–Zn oxides read 0.45 to 0.75, and no oxide of Hf or Zr could be checked. Other temperatures are nearly unchecked, and the cold values can be much lower still, as Si₃N₄'s was at 100 K.", "cautions": ["Some of these results are doubtful; see the notes after them."], "at_300_k_w_per_m_k": 0.767, "along_x_y_and_z_at_300_k_w_per_m_k": [0.8, 0.728, 0.772], "by_temperature_w_per_m_k": {"100 K": 0.407, "150 K": 0.552, "200 K": 0.652, "250 K": 0.72, "300 K": 0.767, "400 K": 0.822, "500 K": 0.851, "600 K": 0.869}, "notes_on_the_results": {"cautions": ["In this cell, the Bragg reflections are near or over our limit for a glass, so there may be some crystalline order.", "In this cell, some interpolated modes away from Γ are imaginary, and are left out."]}}, "dielectric_response": {"method": "Perturbation theory in r²SCAN+rVV10 by our DFT code, on a shifted 2×2×2 mesh, with the ions' part from the harmonic modes at Γ. One soft mode can dominate that part in a cell.", "known_error": "These weren't themselves checked against measurements. In 356 oxide cells both constants were a median 2% above those of a method in VASP, whose static constant erred by about 25% against measured oxides. That one was 1.6 to 1.8 times too high for five of nine films with much La or Zr, and only 0.4 to 0.6 of the four highest measured constants, those of Nb₂O₅, SrTa₂O₆, LaLuO₃ and a bismuth borate.", "electronic_dielectric_constant": 4.37, "static_dielectric_constant": 30.5, "mean_born_charges_e": {"La": 4.16, "O": -2.58, "Te": 3.76, "Zr": 4.95}}, "notes_on_the_results": {"remarks": ["1 of the 6 melts showed Bragg peaks at first, and ended amorphous only when cooled again, faster."]}, "run_times": ["r²SCAN+rVV10 relaxation, perturbation theory with a field and Allen–Feldman sums in our DFT code (101 atoms): 746 s on 16 vCPUs (AMD EPYC)."]}